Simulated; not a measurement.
{"formula": "Ba8Sb4OF2", "space_group": "I4/mmm", "property": "large polarons", "method": {"name": "r²SCAN+rVV10, by Fröhlich's model and Feynman's solution of it, from the band masses, the Born charges and the vibrations at Γ, with the response to a field in r²SCAN", "program": "dft", "known_error": "In our tests on six simple semiconductors and halides, the electrons' coupling lay within 20% of the value that follows from measurements in five (listed by Devreese, arXiv:cond-mat/0004497) and was half of it in CuCl (whose measured phonon we took from memory), and holes, edges of d or f bands and compounds of Pb, Bi or Po weren't tested."}, "notes": ["Spin–orbit coupling is left out. Where an edge is made of the levels of Sb, other than s levels, it can change that carrier's mass severalfold, and the other values change with the mass.", "Masses are in electron masses, at the polar phonons' energy from each band edge, and α is the Fröhlich coupling. The model leaves out short-range forces, which can trap a carrier whatever its α.", "Here k is in the reciprocal vectors of the cell that is given.", "The remaining notes are on the crystal's structure and ground state.", "Without spin–orbit coupling, a narrow gap in r²SCAN+rVV10 of a compound of Sb, Te, Hg or Tl can be too wide as well as too narrow.", "With spin–orbit coupling a gap in r²SCAN+rVV10 is usually too narrow, so it needn't be nearer the real one than the gap without."], "caution": "Some of these results are doubtful; see the notes after them.", "values": {"electron_frohlich_coupling": null, "electron_polaron_binding_meV": null, "electron_polaron_mass_m_e": null, "hole_frohlich_coupling": null, "hole_polaron_binding_meV": null, "hole_polaron_mass_m_e": null, "mean_longitudinal_polar_phonon_meV": null}, "structure": {"cell": {"a": 5.191, "c": 37.855}, "sites": [["Ba", "4c", 0, 0.5, 0], ["Ba", "4d", 0, 0.5, 0.25], ["Ba", "4e", 0, 0, 0.0841], ["Ba", "4e", 0, 0, 0.3411], ["Sb", "4e", 0, 0, 0.179], ["Sb", "4e", 0, 0, 0.4333], ["O", "2a", 0, 0, 0], ["F", "4e", 0, 0, 0.2718]], "relaxed_in": "r²SCAN+rVV10", "starting_structure": "a calculated one, made by putting other elements into a structure from the Materials Project or the Crystallography Open Database and relaxing it with the learned potential PET-OMat"}, "ground_state": {"method": "r²SCAN+rVV10", "program": "dft", "energy_above_hull_meV_per_atom": 7, "magnetic_order": "none"}, "notes_on_the_results": {"notes": ["A vibration at Γ is imaginary, at 88i cm⁻¹, so the crystal would distort. That vibration's kinetic energy is 68% O and 30% Ba.", "ε∞ is 7.46. What follows is for the undistorted crystal, and leaves out any vibration that stays imaginary with the long wave's own field. By the others, 1/ε∞ − 1/ε₀, as a mean over directions, is 0.0881. The longitudinal polar modes that screen most lie between 12 and 35 meV. Of all this, only ε∞ counts as a value.", "Electrons, at Γ: the conductivity mass is 0.63, and α uses ⟨√m⟩² = 0.84. Summed over the polar modes, α is 2.16, and with a mean phonon of 20 meV the length √(ħ/2mω) is 15.1 Å. The polaron is bound by 44.3 meV, and its mass is 1.3. With the band's anisotropy, the coupling is taken to add to the polaron's mass as α = 3.26 would in a round band. By direction and band, the masses run from about 0.38 to 16 or more, so one mass stands for them only roughly. None of these numbers for the electrons counts as a value, since the crystal would distort.", "Holes, at the zone-boundary point k = (0, 0, 1): the conductivity mass is 0.40, and α uses ⟨√m⟩² = 0.46, over 2 bands. Summed over the polar modes, α is 1.60, and with a mean phonon of 20 meV the length √(ħ/2mω) is 20.3 Å. The polaron is bound by 32.6 meV, and its mass is 0.58. With the band's anisotropy, the coupling is taken to add to the polaron's mass as α = 2.00 would in a round band. The bands' mixing, which is left out, would make the polaron heavier. By direction and band, the masses run from about 0.15 to 2.5 or more, so one mass stands for them only roughly. None of these numbers for the holes counts as a value, since the crystal would distort.", "With so narrow a calculated gap, ε∞ and a light band's mass can be far off, and the polarons' values with them."]}, "run_times": {"this_property": ["r²SCAN+rVV10 finite-difference Γ-point phonons with their ground state (15 atoms, 81 k-points): 90 s on 16 vCPUs (AMD EPYC).", "r²SCAN DFPT permittivity and Born charges with their ground state (15 atoms, 81 k-points, further k-points of its own for the field's response): 88 s on 16 vCPUs (AMD EPYC).", "r²SCAN+rVV10 single point with band energies, 2 runs (15 atoms, 49 k-points, bands at 49 k-points): 13 to 21 s each on 16 vCPUs (Intel Xeon).", "Together these used 57 vCPU-minutes."]}}